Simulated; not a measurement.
{"formula": "DyBi2O4I", "space_group": "P4/mmm", "property": "infrared spectrum", "method": {"name": "r²SCAN, from the harmonic vibrations at Γ and the Born charges", "program": "our DFT code", "known_error": "In our tests of r²SCAN on 200 measured infrared and Raman lines of 41 crystals, half of the frequencies were within 1.6% and nine in ten within 7%, soft ones worst, but no intensity was compared with a measurement; none of those tests used our PAW files with 4f in the core."}, "notes": ["By symmetry, the optical modes are 2A1g + B1g + 3Eg, seen in Raman spectra alone; 3A2u + 4Eu, seen in infrared spectra alone; and B2u, seen in neither.", "Only a few kinds of bond are examined in naming a mode's motion, so it may also stretch others.", "The lines are at their harmonic, transverse frequencies. Stability away from Γ wasn't calculated. Intensities are areas, averaged over directions and for a mole of the formula as it's written. A relative one has the largest as 100, and is null where symmetry forbids the line. Brackets give the direction of the field that is absorbed. Only the main shares of the kinetic energy are given.", "The values leave out spin–orbit coupling.", "The remaining notes are on the crystal's structure and ground state.", "Dy is calculated as trivalent, with its 4f electrons held in the core, so their moment and levels are left out. Its PAW file is pslibrary's, regenerated with an added f projector that was set by agreement with VASP.", "The gap in r²SCAN is typically 20 to 30% too narrow, by our tests.", "With spin–orbit coupling a gap in r²SCAN is usually too narrow, so it needn't be nearer the real one than the gap without.", "The ground state's values with spin–orbit coupling are our DFT code's without it, plus the changes that VASP finds in r²SCAN, since our DFT code can't add it with our PAW files that hold 4f electrons in the core."], "caution": "The crystal's structure or ground state is in some doubt; see the notes after the results.", "values": {"infrared_active_lines": 7, "strongest_line_cm-1": 258, "its_intensity_km_per_mol": 4796, "total_intensity_km_per_mol": 7567, "highest_polar_longitudinal_frequency_cm-1": 518, "lines": [{"frequency_cm-1": 57, "symmetry": "Eu (⊥ c)", "relative_intensity": 3, "raman_active": false, "kinetic_energy": "I 83%"}, {"frequency_cm-1": 58, "symmetry": "Eg", "relative_intensity": null, "raman_active": true, "kinetic_energy": "Bi 96%"}, {"frequency_cm-1": 67, "symmetry": "A2u (∥ c)", "relative_intensity": 2, "raman_active": false, "kinetic_energy": "I 81%"}, {"frequency_cm-1": 104, "symmetry": "Eu (⊥ c)", "relative_intensity": 1, "raman_active": false, "kinetic_energy": "Dy 69%, Bi 29%"}, {"frequency_cm-1": 122, "symmetry": "A1g", "relative_intensity": null, "raman_active": true, "kinetic_energy": "Bi 96%"}, {"frequency_cm-1": 189, "symmetry": "A2u (∥ c)", "relative_intensity": 0, "raman_active": false, "kinetic_energy": "Dy 65%, Bi 33%"}, {"frequency_cm-1": 258, "symmetry": "Eu (⊥ c)", "relative_intensity": 100, "raman_active": false, "kinetic_energy": "O 90%", "motion": "stretches Dy–O and Bi–O"}, {"frequency_cm-1": 265, "symmetry": "Eg", "relative_intensity": null, "raman_active": true, "kinetic_energy": "O 96%", "motion": "stretches Bi–O and Dy–O"}, {"frequency_cm-1": 301, "symmetry": "B2u", "relative_intensity": null, "raman_active": false, "kinetic_energy": "O 100%", "motion": "stretches Dy–O and Bi–O"}, {"frequency_cm-1": 399, "symmetry": "A2u (∥ c)", "relative_intensity": 34, "raman_active": false, "kinetic_energy": "O 92%", "motion": "stretches Dy–O and Bi–O"}, {"frequency_cm-1": 431, "symmetry": "B1g", "relative_intensity": null, "raman_active": true, "kinetic_energy": "O 100%", "motion": "stretches Dy–O and Bi–O"}, {"frequency_cm-1": 449, "symmetry": "Eu (⊥ c)", "relative_intensity": 17, "raman_active": false, "kinetic_energy": "O 100%", "motion": "stretches Bi–O"}, {"frequency_cm-1": 452, "symmetry": "Eg", "relative_intensity": null, "raman_active": true, "kinetic_energy": "O 100%", "motion": "stretches Dy–O and Bi–O"}, {"frequency_cm-1": 537, "symmetry": "A1g", "relative_intensity": null, "raman_active": true, "kinetic_energy": "O 96%", "motion": "stretches Dy–O and Bi–O"}]}, "structure": {"cell": {"a": 3.907, "c": 9.677}, "sites": [["Dy", "1a", 0, 0, 0], ["Bi", "2h", 0.5, 0.5, 0.2543], ["O", "4i", 0, 0.5, 0.1414], ["I", "1b", 0, 0, 0.5]], "relaxed_in": "r²SCAN", "starting_structure": "a measured one from the Crystallography Open Database"}, "ground_state": {"method": "r²SCAN", "program": "our DFT code", "energy_above_hull_meV_per_atom": 0, "magnetic_order_without_4f_moments": "none"}, "notes_on_the_results": {"notes": ["The Born charges, as means over directions and each element's atoms, are 4.37 for Dy, 4.49 for Bi, −2.88 for O and −1.83 for I. A line's dipole needn't follow from the mean Born charges, since their principal values run from 3.73 to 5.66 for Dy, from 3.00 to 5.24 for Bi and from −4.00 to −2.21 for O.", "The remaining notes are on the crystal's structure and ground state.", "The ground state's band edges weren't searched for again with spin–orbit coupling, so its gap with that may be too wide."]}, "run_times": {"this_property": ["Our DFT code, r²SCAN DFPT Γ-point phonons, permittivity and Born charges with their ground state (8 atoms, 100 k-points, 400-point k-mesh for the field's response in a reduced basis, 864-point k-mesh for the sum of the electric susceptibility): 1.9 min on 16 vCPUs (AMD EPYC)."]}}